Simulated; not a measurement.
{"formula": "CsScMo2O8", "space_group": "P-3m1", "property": "point defect", "of": {"defect": "Mg on Sc's site"}, "method": {"name": "DD-RSH-CAM supercell at one k-point, with the atoms held where r²SCAN left them after a search in PBEsol, and corrected for its size", "program": "VASP 6.6.1, with our DFT code for the band gap and the permittivities, and pydefect 0.10.1 for the correction", "known_error": "Four deep acceptors' levels were 0.4 to 1.2 eV deeper than measured."}, "notes": ["Charges from +1 to −1 were calculated, in a supercell of 48 atoms whose images lie 10.0 Å apart. There, at one mean-value k-point, away from Γ, VASP relaxed nine defect structures with PBEsol, and then, with r²SCAN, the best at each charge that the defect held. A relaxation stops, often at its first step in the second functional, once it is predicted to gain under 4 meV more in the first or 8 meV in the second, and that gain is counted. One that runs out of steps may have up to 50 meV left. The size correction (after Kumagai and Oba) uses a static permittivity of 5.5 to 8.4 by axis.", "VASP then ran DD-RSH-CAM on four of the defect's structures and on the perfect cell, with the atoms held. Those are the states that were stable in r²SCAN or might become so, and the hybrid hasn't tested any other charge. The valence-band top is the perfect cell's highest level, moved by r²SCAN's step from its k-point to the true top, and the gap of 7.6 eV is DD-RSH-CAM's by our DFT code. DD-RSH-CAM's share of exact exchange falls from 100% at short range to 34% at long range, which is the inverse of the crystal's electronic permittivity, and is half way between at 0.4 Å. Where a band edge is made of d levels whose shell isn't full, DD-RSH-CAM's gap can be far too wide: by 1 to 3 eV in the monoxides from MnO to NiO (Liu et al., 2020, J. Phys.: Condens. Matter 32, 015502). In our tests it is 0.7 eV too wide in TiO₂, whose shell is empty, and in LiCoO₂, whose cobalt has no moment, it is 6.5 eV where HSE06 gives 4.2.", "This Mg has no valence electron left to give once the defect's charge is −1, so at +1 the further holes are on the host's atoms. Only the nearest neighbours are listed, so longer bonds may be left out.", "The remaining notes are on the crystal's structure and ground state.", "In a wide-gap oxide of Ti, V, Nb, Ta, Mo or W, the gap in r²SCAN is typically 0 to 15% below the measured edge of absorption, by our tests."], "caution": "Some of these results are doubtful; see the notes after them.", "values": {"host_band_gap_eV": 7.61, "stable_charges": [1, 0, -1], "further_charges_may_be_stable": true, "transition_levels": [{"charges": "+1/0", "above_valence_band_eV": 1.39, "below_conduction_band_eV": 6.23}, {"charges": "0/-1", "above_valence_band_eV": 2.65, "below_conduction_band_eV": 4.97}]}, "structure": {"cell": {"a": 5.837, "c": 8.083}, "sites": [["Cs", "1a", 0, 0, 0], ["Sc", "1b", 0, 0, 0.5], ["Mo", "2d", "1/3", "2/3", 0.2777], ["O", "2d", "1/3", "2/3", 0.0646], ["O", "6i", 0.1662, 0.8338, 0.3464]], "relaxed_in": "r²SCAN", "starting_structure": "a calculated one from the Materials Cloud three-dimensional crystals database, as copied in the data set Massive Atomic Diversity"}, "ground_state": {"method": "r²SCAN", "program": "our DFT code", "energy_above_hull_meV_per_atom": 0, "magnetic_order": "none"}, "notes_on_the_results": {"notes": ["As the Fermi level rises through the gap, the defect's charge goes from +1 to 0, then −1. (+1/0) lies 1.39 eV above the valence-band top and 6.23 eV below the conduction-band bottom. (0/−1) lies 2.65 eV above the valence-band top and 4.97 eV below the conduction-band bottom.", "Counting from the valence-band top, the study from r²SCAN's energies, in HSE06's gap of 5.2 eV, has (0/−1) at 1.41 eV. That puts (0/−1) 3.80 eV below HSE06's conduction-band bottom. That study's energy at a charge of 0 isn't plain r²SCAN's, whose self-interaction tends to spread a carrier. The trapped hole's energy is taken from its orbital, as calculated in the same structure without that carrier.", "At a charge of −1, it has 6 O at 2.08 Å, where Sc had 6 O at 2.09 Å. At a charge of 0, with one unpaired electron and 96% of the atoms' spin on two O and one Mo, it has 6 O at 2.03 to 2.17 Å, where Sc had 6 O at 2.09 Å. At a charge of +1, it has 6 O at 1.95 to 2.16 Å, where Sc had 6 O at 2.09 Å, and lies 0.4 Å off the site, and 2 O atoms have moved 0.7 to 0.8 Å off their sites, and two O have formed a bond of 1.46 Å.", "At a charge of +1, DD-RSH-CAM leaves a force of 2.9 eV/Å, net of any in the perfect cell, on an atom, so that state might gain up to some tenths of an eV by relaxing. With self-interaction taken out, the study in r²SCAN traps a hole 1.41 eV from the valence-band top, at a charge of 0. Methods can differ by half an eV or more on such a carrier, even on one structure.", "No starting structure put a second hole into the first one's distortion, so a state with two may lie lower than any here, which would deepen its level or add one.", "In the study in r²SCAN, the last hole at a charge of +1 is bound hardly more deeply, if at all, than one that traps itself in the perfect crystal, which gains 0.67 eV with its self-interaction avoided. So it may belong or pass to the host, and that charge may not be stable."]}, "run_times": {"this_property": ["Our DFT code, r²SCAN DFPT permittivity and Born charges with their ground state (12 atoms, 48 k-points, further k-points of its own for the field's response): 13 s on 16 vCPUs (AMD EPYC).", "Our DFT code, RPA@r²SCAN dielectric matrix at one q-point with its ground state (12 atoms, 4 k-points, 995 empty bands, 150 eV screening cutoff): 22 s on 16 vCPUs (Intel Xeon).", "Our DFT code, DD-RSH-CAM single point (12 atoms, 36 k-points): 33 s on 16 vCPUs (AMD EPYC).", "Our DFT code, r²SCAN single point (12 atoms, 48 k-points): 6 s on 4 vCPUs (AMD EPYC).", "Our DFT code, HSE06 single point (12 atoms, 36 k-points): 18 s on 16 vCPUs (AMD EPYC).", "Our DFT code, r²SCAN single point with band energies (12 atoms, 100 k-points, bands at 4 k-points): 7 s on 4 vCPUs (AMD EPYC).", "Our DFT code, r²SCAN DFPT Γ-point phonons, permittivity and Born charges with their ground state (12 atoms, 48 k-points, further k-points of its own for the field's response): 25 s on 16 vCPUs (AMD EPYC).", "pydefect, finite-size charge corrections, 16 runs: 2 to 3 s each on 4 vCPUs, summing to 35 s.", "Its runs, timed or not, include those on the perfect crystal, and the semilocal search for the defect's structures."]}}